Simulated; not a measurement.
{"material": "Fm-3m PrH₂(110) on C2/c Cu₆Sn₅(110)", "family": "joints between two conductors", "design": {"substrate": "Cu6Sn5", "film": "PrH2", "fit": 1}, "method": "One abrupt interface between two stoichiometric slabs in vacuum, at 0 K, with the film strained to the substrate. Indices are on the axes of each space group's standard setting. Each crystal was relaxed beforehand in r²SCAN+rVV10 in VASP. The learned potential PET-MAD ranked its faces and endings, and with D3 chose the arrangement, and but for magnetic metals and some other magnets set the film's thinning and inner displacements and each slab's far face, which DFT holds as they are. r²SCAN+rVV10 in our DFT code (PAW, 480 eV, dipole correction) relaxed up to 6 Å on each side of the interface, and the same atoms of each slab alone, for up to three pairs of endings. The values are those of the pair with the highest work of separation less the cost of its two cuts, which is the potential's less what the bare slabs gain in DFT.", "check_against_measurements": {"summary": "The works were compared with published values for 30 pairs. The 6 pairs of solid elements, whose values rest on estimated surface energies, were 0.27 J/m² off (root mean square), but the 24 of a metal on a carbide, nitride or boride, mostly measured as liquid drops and then raised by 28% (the median by which the solid metals' calculated surface energies exceed their liquids' measured surface tensions), were 1.3 J/m² too high on average, and their differences hardly beat predicting none (1.15 against 1.26 J/m²). The work functions of 41 faces, nearly all of elements, were 0.31 eV off, and 0.11 eV too low on average. Works between other compounds, and the distance, are unchecked. About a fifth of the library was added after this comparison: most of its magnets, ordered alloys and semimetals, every crystal of over 24 atoms, and those with Pr, Nd or a noble gas.", "properties": {"work of separation": {"bar": "missed, with an error in a change of 1.18 J/m², against a bar of 0.45 and 1.44 for predicting no change", "least_change_taken_as_resolved": "1.45 J/m²"}, "contact potential": {"bar": "missed, with an error in a change of 0.41 eV, against a bar of 0.30 and 0.82 for predicting no change", "least_change_taken_as_resolved": "0.45 eV"}}}, "warnings": ["The 4f electrons of Pr are held in the core, as for a trivalent atom, by pslibrary's PAW files with an added f projector that was set by agreement with VASP.", "Nothing tests how far the two crystals would react in time, or whether this interface could be grown. Other faces, endings or oxygen contents can give very different values."], "caution": "Some of these results are doubtful; see the notes after them.", "substrate": {"formula": "Cu6Sn5", "space_group": "C2/c", "lattice_lengths_A": [10.944, 7.237, 9.824], "face": "(110)", "cells_in_the_ending": 1, "outer_planes_before_relaxing": "CuSn, Cu₂Sn₂ at 1.0 Å, Cu at 1.3 Å, Sn at 1.9 Å (the cut goes through a plane of Cu₂Sn, and leaves it partly filled, with CuSn)", "on_the_relaxed_bare_face": "each element's outermost atom lies at a depth of 0.0 Å for Sn and 0.5 Å for Cu", "bare_work_function_eV": 4.52}, "film": {"formula": "PrH2", "space_group": "Fm-3m", "lattice_lengths_A": [5.542, 5.542, 5.542], "face": "(110)", "cells_in_the_ending": 1, "outer_planes_before_relaxing": "PrH₂, PrH₂ at 2.0 Å", "on_the_relaxed_bare_face": "each element's outermost atom lies at a depth of 0.0 Å for H and 0.2 Å for Pr", "note": "The lattice lengths are the unstrained crystal's, and the bare levels the strained film's.", "bare_work_function_eV": 1.84}, "fit": "6 cells of PrH₂(110) on 2 of Cu₆Sn₅(110), with [001] along [1-12], in 127.9 Å² and 196 atoms; the film is strained by +2.5% and −4.2% in the plane and −0.1% along its normal", "values": {"work_of_separation_J_per_m2": 1.51, "shortest_distance_across_A": 1.64, "contact_potential_eV": -2.68}, "standard_errors": {"work_of_separation_J_per_m2": 0.01, "contact_potential_eV": 0.09, "shortest_distance_across_A": 0.01}, "definitions": {"work_of_separation_J_per_m2": "The energy to part the interface into two relaxed slabs, with the film still strained.", "shortest_distance_across_A": "The shortest distance between an atom of the substrate and one of the film.", "contact_potential_eV": "The film's work function less the substrate's, on the bare faces that join.", "standard_errors": "Rough allowances for tied endings, a field in a slab, charge in r²SCAN's bands or a semimetal's gap on the k-mesh. They aren't statistical, and leave out the method's own error."}, "search": ["the learned potential PET-MAD, with D3's dispersion, relaxed 30 placings of 3 pairs of endings, and has a work of separation of 1.79 J/m² for this one", "Cu₆Sn₅ ends, before relaxing and in one cell of its face, in CuSn, Cu₂Sn₂ at 1.0 Å, Cu at 1.3 Å, Sn at 1.9 Å (the cut goes through a plane of Cu₂Sn, and leaves it partly filled, with CuSn)", "PrH₂ ends, before relaxing and in one cell of its face, in PrH₂, PrH₂ at 2.0 Å", "the potential has no spin, and was given La in place of Pr"], "other_endings": ["in the same DFT with Cu₆Sn₅ ending in Cu₂, Sn at 0.3 Å, Cu₂Sn₂ at 1.3 Å, Cu at 1.6 Å, which ranks 0.02 J/m² behind: contact potential −2.50 eV and work of separation 1.49 J/m², with a bare work function of 4.34 eV for Cu₆Sn₅ and H–Cu nearest across (its joined cell's furthest atom, of H, moved 1.59 Å; less sure, for a rearranged joined cell)", "in the same DFT with Cu₆Sn₅ ending in Sn, CuSn at 0.7 Å, CuSn at 1.1 Å, Cu₂Sn₂ at 2.1 Å, which ranks 0.12 J/m² behind: contact potential −2.58 eV and work of separation 1.39 J/m², with a bare work function of 4.42 eV for Cu₆Sn₅ and H–Cu nearest across (its joined cell's furthest atom, of H, moved 2.30 Å; less sure, for a rearranged joined cell)", "another pair of endings ties with the first, in this ranking or in the potential's alone, so its values could have come first"], "bonding": "shortest distance across 1.64 Å (H–Cu, the film's atom first); contacts within 1.17 times their covalent radii and 0.7 Å of both atoms' shortest: H–Cu 0.8 per nm² at 1.64 Å, Pr–Sn 14.1 per nm² at 3.00–3.69 Å, Pr–Cu 7.0 per nm² at 3.08–3.78 Å", "structure": {"cell_A": [[-5.335, 9.747, 0.0], [-7.785, -9.747, 0.0], [0.0, 0.0, 38.4]], "symbols": "Cu Sn Sn Cu Cu Sn Sn Sn Cu Cu Cu Sn Cu Cu Sn Cu Cu Cu Sn Sn Sn Cu Cu Sn Sn Cu Cu Sn Sn Sn Cu Cu Cu Sn Cu Cu Sn Cu Cu Cu Sn Sn Sn Cu Cu Sn Sn Cu Cu Sn Sn Sn Cu Cu Cu Sn Cu Cu Sn Cu Cu Cu Sn Sn Sn Cu Cu Sn Sn Cu Cu Sn Sn Sn Cu Cu Cu Sn Cu Cu Sn Cu Cu Cu Sn Sn Sn Cu Pr H H Pr H H Pr H H Pr H H Pr H H Pr H H Pr H H Pr H H Pr H H Pr H H Pr H H Pr H H Pr H H Pr H H Pr H H Pr H H Pr H H Pr H H Pr H H Pr H H Pr H H Pr H H Pr H H Pr H H Pr H H Pr H H Pr H H Pr H H Pr H H Pr H H Pr H H Pr H H Pr H H Pr H H Pr H H Pr H H", "substrate_atoms": 88, "positions_from_the_learned_potential_A": [[-1.47, 1.29, 7.66], [-4.9, 4.54, 7.72], [-9.54, -5.86, 8.09], [-5.22, 6.99, 8.61], [-5.98, 2.29, 8.64], [-3.79, 0.67, 8.58], [-6.74, -0.3, 9.32], [-8.85, -3.15, 9.42], [-11.03, -1.65, 9.74], [-3.87, 3.12, 9.8], [-1.62, 1.88, 10.03], [-4.3, 5.64, 10.57], [-9.12, -0.49, 10.83], [-9.71, -5.41, 10.88], [-6.13, 3.04, 11.24], [-10.04, -2.86, 11.82], [-7.83, -4.16, 11.95], [-0.64, 0.61, 12.0], [-3.08, 1.98, 12.1], [-11.48, -0.68, 12.24], [-7.97, -1.7, 13.07], [-4.53, 6.54, 13.1], [-5.34, 1.69, 13.4], [-10.07, -4.86, 13.54], [-5.68, 4.39, 14.21], [-10.33, -2.25, 14.33], [-3.4, 2.76, 14.69], [-1.16, 1.22, 14.64], [-4.16, 0.16, 15.36], [-4.83, 7.17, 15.68], [-8.46, -1.16, 15.59], [-9.11, -6.05, 15.8], [-5.62, 2.36, 15.85], [-9.46, -3.48, 16.62], [-6.61, 0.08, 16.72], [-5.99, 4.81, 16.93], [-3.57, 3.34, 17.37], [-7.23, -2.23, 17.77], [-3.98, 5.82, 17.81], [-4.68, 1.08, 17.91], [-8.22, -7.15, 18.14], [-9.04, -0.25, 18.0], [-11.6, -2.05, 19.45], [-9.15, -2.61, 19.14], [-8.03, 1.29, 7.66], [-6.12, -5.21, 7.72], [-8.32, 3.89, 8.09], [-6.44, -2.76, 8.61], [-7.2, -7.46, 8.64], [-10.35, 0.67, 8.58], [-5.51, 9.45, 9.32], [-7.63, 6.59, 9.42], [-4.47, -1.65, 9.74], [-10.43, 3.12, 9.8], [-8.18, 1.88, 10.03], [-5.52, -4.1, 10.57], [-2.56, -0.49, 10.83], [-8.48, 4.33, 10.88], [-7.35, -6.71, 11.24], [-3.48, -2.86, 11.82], [-6.6, 5.59, 11.95], [-7.2, 0.61, 12.0], [-9.64, 1.98, 12.1], [-4.92, -0.68, 12.24], [-1.41, -1.7, 13.07], [-5.76, -3.21, 13.1], [-6.57, -8.06, 13.4], [-8.85, 4.88, 13.54], [-6.9, -5.38, 14.22], [-3.73, -2.3, 14.4], [-9.99, 2.76, 14.73], [-7.75, 1.28, 14.62], [-10.81, 0.14, 15.38], [-6.1, -2.55, 15.54], [-1.83, -1.18, 15.63], [-7.99, 3.9, 15.76], [-6.85, -7.38, 15.9], [-2.81, -3.36, 16.96], [-13.09, 0.01, 16.82], [-7.22, -4.84, 17.01], [-10.22, 3.5, 17.47], [-5.99, 7.52, 17.99], [-5.2, -3.74, 17.78], [-11.24, 1.1, 17.92], [-7.27, 2.53, 17.87], [-2.28, -0.02, 18.03], [-6.29, -0.23, 19.53], [-4.7, -1.4, 17.66], [-9.73, -1.65, 30.49], [-12.05, -1.24, 30.74], [-7.41, -2.07, 30.74], [-6.65, -3.28, 28.69], [-9.02, -2.83, 28.66], [-10.43, -0.49, 28.66], [-9.72, -1.66, 26.64], [-8.62, 0.44, 26.66], [-10.83, -3.76, 26.66], [-6.66, -3.26, 24.61], [-9.06, -2.76, 24.53], [-10.42, -0.53, 24.54], [-9.83, -1.63, 22.36], [-8.64, 0.34, 22.61], [-7.45, -2.18, 22.51], [-6.47, -3.46, 20.52], [-8.85, -3.1, 20.67], [-10.84, 0.33, 21.64], [-7.06, -6.53, 30.49], [-9.38, -6.12, 30.74], [-10.07, 2.8, 30.74], [-9.32, 1.59, 28.69], [-6.36, -7.7, 28.66], [-7.77, -5.36, 28.66], [-7.06, -6.53, 26.64], [-5.95, -4.43, 26.66], [-8.16, -8.63, 26.66], [-9.31, 1.57, 24.65], [-6.33, -7.73, 24.69], [-7.79, -5.32, 24.69], [-7.06, -6.52, 22.73], [-5.9, -4.5, 22.65], [-10.01, 2.75, 22.65], [-9.32, 1.74, 20.54], [-6.28, -7.48, 20.75], [-7.8, -5.28, 20.92], [-5.43, 6.47, 30.49], [-2.41, -2.87, 30.74], [-10.89, -3.69, 30.74], [-10.13, -4.91, 28.69], [-4.72, 5.3, 28.66], [-6.13, 7.63, 28.66], [-5.42, 6.46, 26.64], [-12.11, -1.18, 26.66], [-6.53, 4.36, 26.66], [-10.15, -4.87, 24.63], [-4.75, 5.34, 24.56], [-6.11, 7.6, 24.58], [-5.39, 6.51, 22.43], [-12.18, -1.16, 22.66], [-10.77, -3.82, 22.51], [-10.06, -5.13, 20.35], [-4.55, 5.01, 20.88], [-6.35, 8.09, 21.07], [-2.76, 1.6, 30.49], [-5.08, 2.01, 30.74], [-8.22, -8.57, 30.74], [-12.8, -0.03, 28.69], [-2.06, 0.42, 28.66], [-3.47, 2.76, 28.66], [-2.76, 1.59, 26.64], [-9.44, -6.05, 26.66], [-3.86, -0.51, 26.66], [-12.79, -0.05, 24.67], [-2.04, 0.39, 24.7], [-3.49, 2.81, 24.72], [-2.79, 1.61, 22.75], [-9.44, -6.05, 22.61], [-8.22, -8.58, 22.74], [-7.72, -9.38, 20.53], [-2.2, 0.37, 20.94], [-3.5, 2.75, 20.88], [-8.91, 4.85, 30.49], [-5.9, -4.49, 30.74], [-6.59, 4.43, 30.74], [-5.83, 3.22, 28.69], [-8.21, 3.67, 28.66], [-4.28, -3.74, 28.66], [-8.91, 4.84, 26.64], [-2.47, -2.81, 26.66], [-10.01, 2.74, 26.66], [-5.84, 3.22, 24.65], [-8.21, 3.66, 24.66], [-4.29, -3.75, 24.64], [-8.86, 4.82, 22.64], [-2.45, -2.83, 22.6], [-6.47, 4.39, 22.59], [-5.78, 3.11, 20.6], [-8.12, 3.74, 20.7], [-4.16, -3.84, 20.69], [-6.24, -0.03, 30.49], [-8.56, 0.38, 30.74], [-3.92, -0.45, 30.74], [-3.17, -1.66, 28.69], [-5.54, -1.2, 28.66], [-6.95, 1.14, 28.66], [-6.24, -0.03, 26.64], [-5.14, 2.07, 26.66], [-7.34, -2.13, 26.66], [-3.16, -1.68, 24.66], [-5.52, -1.21, 24.67], [-6.95, 1.13, 24.66], [-6.28, -0.08, 22.69], [-5.12, 2.01, 22.66], [-3.85, -0.46, 22.64], [-3.27, -1.67, 20.58], [-5.15, -2.2, 22.1], [-7.33, 2.03, 22.03]], "relaxed_positions_A": [[-1.47, 1.29, 7.66], [-4.9, 4.54, 7.72], [-9.54, -5.86, 8.09], [-5.22, 6.99, 8.61], [-5.98, 2.29, 8.64], [-3.79, 0.67, 8.58], [-6.74, -0.3, 9.32], [-8.85, -3.15, 9.42], [-11.03, -1.65, 9.74], [-3.87, 3.12, 9.8], [-1.62, 1.88, 10.03], [-4.3, 5.64, 10.57], [-9.12, -0.49, 10.83], [-9.71, -5.41, 10.88], [-6.13, 3.04, 11.24], [-10.04, -2.86, 11.82], [-7.83, -4.16, 11.95], [-0.64, 0.61, 12.0], [-3.08, 1.98, 12.1], [-11.48, -0.68, 12.24], [-7.97, -1.7, 13.07], [-4.53, 6.54, 13.1], [-5.34, 1.69, 13.4], [-10.07, -4.86, 13.54], [-5.67, 4.37, 14.22], [-10.33, -2.26, 14.35], [-3.39, 2.75, 14.7], [-1.15, 1.23, 14.65], [-4.19, 0.11, 15.42], [-4.82, 7.2, 15.69], [-8.45, -1.18, 15.59], [-9.1, -6.07, 15.83], [-5.61, 2.34, 15.87], [-9.45, -3.52, 16.62], [-6.61, 0.04, 16.77], [-5.99, 4.87, 16.91], [-3.55, 3.31, 17.38], [-7.25, -2.29, 17.82], [-3.96, 5.81, 17.81], [-4.69, 1.06, 17.97], [-8.2, -7.18, 18.21], [-9.03, -0.28, 18.01], [-11.68, -2.12, 19.52], [-9.23, -2.63, 19.13], [-8.03, 1.29, 7.66], [-6.12, -5.21, 7.72], [-8.32, 3.89, 8.09], [-6.44, -2.76, 8.61], [-7.2, -7.46, 8.64], [-10.35, 0.67, 8.58], [-5.51, 9.45, 9.32], [-7.63, 6.59, 9.42], [-4.47, -1.65, 9.74], [-10.43, 3.12, 9.8], [-8.18, 1.88, 10.03], [-5.52, -4.1, 10.57], [-2.56, -0.49, 10.83], [-8.48, 4.33, 10.88], [-7.35, -6.71, 11.24], [-3.48, -2.86, 11.82], [-6.6, 5.59, 11.95], [-7.2, 0.61, 12.0], [-9.64, 1.98, 12.1], [-4.92, -0.68, 12.24], [-1.41, -1.7, 13.07], [-5.76, -3.21, 13.1], [-6.57, -8.06, 13.4], [-8.85, 4.88, 13.54], [-6.89, -5.38, 14.23], [-3.72, -2.32, 14.39], [-9.98, 2.74, 14.74], [-7.74, 1.24, 14.63], [-10.81, 0.14, 15.41], [-6.07, -2.54, 15.59], [-1.82, -1.18, 15.61], [-7.94, 3.83, 15.74], [-6.86, -7.38, 15.92], [-2.85, -3.34, 16.9], [-13.12, 0.02, 16.83], [-7.2, -4.86, 17.02], [-10.18, 3.47, 17.43], [-6.01, 7.45, 18.0], [-5.21, -3.77, 17.85], [-11.24, 1.1, 17.93], [-7.21, 2.51, 17.91], [-2.31, -0.12, 18.03], [-6.36, -0.14, 19.65], [-4.81, -1.41, 17.92], [-9.75, -1.64, 30.33], [-12.07, -1.23, 30.58], [-7.43, -2.06, 30.58], [-6.67, -3.27, 28.53], [-9.04, -2.81, 28.5], [-10.45, -0.47, 28.5], [-9.74, -1.64, 26.48], [-8.64, 0.46, 26.49], [-10.85, -3.74, 26.49], [-6.66, -3.26, 24.53], [-9.05, -2.77, 24.46], [-10.44, -0.49, 24.47], [-9.84, -1.62, 22.37], [-8.65, 0.35, 22.55], [-7.46, -2.13, 22.5], [-6.51, -3.38, 20.61], [-8.87, -3.07, 20.66], [-10.79, 0.22, 21.46], [-7.08, -6.51, 30.33], [-9.4, -6.1, 30.58], [-10.09, 2.82, 30.58], [-9.34, 1.61, 28.53], [-6.38, -7.68, 28.5], [-7.79, -5.35, 28.5], [-7.08, -6.52, 26.48], [-5.97, -4.42, 26.49], [-8.18, -8.62, 26.49], [-9.33, 1.59, 24.56], [-6.35, -7.73, 24.56], [-7.8, -5.29, 24.59], [-7.1, -6.48, 22.66], [-5.91, -4.52, 22.58], [-10.06, 2.78, 22.57], [-9.38, 1.78, 20.5], [-6.31, -7.53, 20.76], [-7.81, -5.21, 20.88], [-5.45, 6.48, 30.33], [-2.43, -2.85, 30.58], [-10.91, -3.68, 30.58], [-10.15, -4.89, 28.53], [-4.74, 5.31, 28.5], [-6.15, 7.65, 28.5], [-5.44, 6.48, 26.48], [-12.13, -1.17, 26.49], [-6.55, 4.38, 26.49], [-10.16, -4.86, 24.55], [-4.74, 5.32, 24.5], [-6.16, 7.64, 24.5], [-5.38, 6.52, 22.45], [-12.17, -1.15, 22.63], [-10.78, -3.79, 22.46], [-10.08, -5.13, 20.41], [-4.56, 5.02, 20.92], [-6.39, 8.12, 21.18], [-2.78, 1.61, 30.33], [-5.1, 2.02, 30.58], [-8.24, -8.55, 30.58], [-12.82, -0.02, 28.53], [-2.08, 0.44, 28.5], [-3.49, 2.77, 28.5], [-2.78, 1.61, 26.48], [-9.46, -6.04, 26.49], [-3.88, -0.5, 26.49], [-12.82, -0.04, 24.6], [-2.06, 0.38, 24.59], [-3.51, 2.84, 24.61], [-2.81, 1.63, 22.69], [-9.46, -6.06, 22.55], [-8.21, -8.55, 22.68], [-7.74, -9.43, 20.56], [-2.2, 0.41, 20.88], [-3.53, 2.76, 20.84], [-8.93, 4.86, 30.33], [-5.92, -4.48, 30.58], [-6.61, 4.44, 30.58], [-5.85, 3.23, 28.53], [-8.23, 3.69, 28.5], [-4.3, -3.72, 28.5], [-8.93, 4.86, 26.48], [-2.49, -2.79, 26.49], [-10.03, 2.75, 26.49], [-5.87, 3.24, 24.55], [-8.22, 3.67, 24.59], [-4.3, -3.74, 24.57], [-8.87, 4.82, 22.59], [-2.46, -2.86, 22.55], [-6.5, 4.46, 22.54], [-5.8, 3.17, 20.66], [-8.16, 3.76, 20.67], [-4.2, -3.81, 20.65], [-6.26, -0.01, 30.33], [-8.58, 0.4, 30.58], [-3.94, -0.43, 30.58], [-3.19, -1.64, 28.53], [-5.56, -1.19, 28.5], [-6.97, 1.15, 28.5], [-6.26, -0.02, 26.48], [-5.16, 2.08, 26.49], [-7.36, -2.12, 26.49], [-3.19, -1.66, 24.57], [-5.55, -1.2, 24.62], [-6.98, 1.17, 24.62], [-6.31, -0.04, 22.73], [-5.1, 2.01, 22.61], [-3.88, -0.41, 22.61], [-3.27, -1.64, 20.66], [-5.09, -2.31, 22.35], [-7.4, 2.27, 22.35]], "largest_force_eV_per_A": 0.063}, "notes_on_the_results": {"warnings": ["The joined cell has rearranged, moving an atom of Cu in Cu₆Sn₅ by 2.4 Å and an atom of H in PrH₂ by 2.2 Å, and another search could end elsewhere.", "Alone, the slab of Cu₆Sn₅ has rearranged, moving an atom of Cu by 2.6 Å. Its bare levels are that slab's, and the work is measured against it."]}, "run_times": ["structure search with the learned potential PET-MAD and D3 (196 atoms): 536 s on 16 vCPUs (AMD EPYC).", "r²SCAN+rVV10 relaxation of a slab in our DFT code, 7 runs (88 to 196 atoms): 101 to 1,479 s each on 16 vCPUs (AMD EPYC, Intel Xeon).", "r²SCAN+rVV10 single point of a slab in our DFT code, 3 runs (196 atoms): 304 to 386 s each on 60 vCPUs (AMD EPYC, Intel Xeon).", "r²SCAN+rVV10 single point of a slab in our DFT code, 4 runs (88 to 108 atoms): 77 to 292 s each on 16 vCPUs (AMD EPYC)."]}